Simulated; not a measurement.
{"reaction": "ZrCl2(NH2)2 → ZrCl(NH2)2 + Cl", "what": "Loss of Cl from diamidodichlorozirconium as a radical, in the gas", "ligands": {"NH2": "amido"}, "about": "Each species is calculated as one uncharged molecule in vacuum, in its lowest form found, whatever its form in a real solid, liquid or vapour. Molecules are chosen to fill series, and some have never been made.", "series": ["Loss of Cl from MCl2(NH2)2 as a radical, in the gas", "Loss of Cl from ZrCl2Z2 as a radical, in the gas", "Loss of Cl from ZrClₙ(NH2)₄₋ₙ as a radical, in the gas"], "method": {"program": "The DFT code, in Gaussian basis sets, with all electrons and scalar relativity (X2C).", "structures": "Shapes, conformers and spins were searched with the learned potential OrbMol-v2. The lowest few of each spin were then relaxed in PBE0-D3(BJ), which also gave the harmonic vibrations. That used x2c-TZVPPall on C and H, and the energies' basis on other atoms.", "energies": "Single points on those structures, each with a search for lower electronic states, in x2c-TZVPPall (quadruple zeta from K on) with added diffuse functions, and with no counterpoise correction. Open shells are unrestricted, and so is a singlet where that lowers it. Each species has the spin that is lowest in ωB97M-V, which is the main method. ωB97M(2) is a double hybrid. Its second-order term can fail badly for a partly filled d shell, above all in the first row.", "CCSD(T)": "On restricted Hartree–Fock orbitals, in x2c-TZVPPall, plus MP2's change on going to x2c-QZVPPall with added diffuse functions. Hf to Hg instead have cc-pwCVTZ-PP and cc-pwCVQZ-PP, with core potentials. The valence is correlated, with any shells just under it, and the rest is frozen. It isn't extrapolated to a complete basis.", "thermal_terms": "An ideal gas at 1 bar, of rigid rotors with PBE0-D3(BJ)'s unscaled harmonic vibrations. The entropy of modes under about 100 cm⁻¹ is damped by Grimme's formula. Only one conformer counts, so entropies and free energies of floppy molecules are rough. All the methods share these terms, and the spin–orbit shift.", "charges_and_bond_orders": "Intrinsic charges and spin populations come from the DFT code's own form of intrinsic atomic orbitals, and bond orders are Wiberg–Mayer indices in similar orbitals.", "spin_orbit_coupling": "Its shift is that of self-consistent two-component PBE0, in a triple-zeta basis with spin–orbit core potentials on heavy atoms. A light degenerate radical has its first-order lowering instead, and a free F, Cl or Br atom has its hydride's shift plus that lowering (an atom's from the DFT code's built-in PBE atom)."}, "check_against_measurements": "This reaction counts as unchecked, as the check had too few cases like it. On 30 measured transition metals' bond enthalpies (nearly all to F, Cl or methyl, and none of them to Zr or Hf), ωB97M-V is off by a mean of 18 kJ/mol (4.8%), and passes the marks that were set beforehand.", "check_of_the_search": "Of 139 random reactions that were searched again, with 2.5 times the effort and other random starts, 0 of 263 species and 2 of 32 saddles came out over 4 kJ/mol lower. The largest fall in a barrier was 41 kJ/mol (13%). The reaction enthalpies moved by a mean of 0.1 kJ/mol (0.04%). That leaves out 1 whose repeat hadn't ended.", "products_less_reactants": {"enthalpy_at_298_K_kJ_per_mol": {"ωB97M-V": 495.8, "PBE0-D3(BJ)": 490.0, "r²SCAN-D4": 495.0, "ωB97M(2)": 492.7, "CCSD(T)": 488.6}, "agreement": "The 5 values agree on its sign. They span 7 kJ/mol, or 1% of ωB97M-V's.", "its_parts_kJ_per_mol": {"ωB97M-V electronic energy": 502.2, "spin–orbit shift": -3.7, "PBE0-D3(BJ) zero-point energy": -4.9, "heating to 298 K": 2.2}, "PBE0-D3(BJ)_entropy_at_298_K_J_per_mol_K": 130, "ωB97M-V_Gibbs_energy_at_1_bar_kJ_per_mol": {"298 K": 457, "500 K": 430, "700 K": 404}, "D3(BJ)_dispersion's_part_of_PBE0's_value_kJ_per_mol": 7.3}, "the_broken_bond_in_PBE0-D3(BJ)": {"ligand": "Cl", "distances_Å": {"Zr–Cl": 2.363}, "bond_order": 0.94, "relaxed_force_constant_N_per_m": 214, "ligand's_intrinsic_charge_e": -0.41, "ligand's_Bader_charge_e": -0.67, "electronic_energy_to_part_the_unrelaxed_fragments_kJ_per_mol": 525, "their_relaxation_afterwards_kJ_per_mol": {"the rest": -29, "the ligand": 0}}, "ceilings_on_the_rate": {"method": "A rough ceiling, as no path was searched: the equilibrium constant, times the rate at which the two products would rejoin if every collision of hard spheres 5 Å across did so, and at most kT/h. A barrier to rejoining, a change of spin or the need to line up makes the real rate lower, perhaps by powers of ten. It's the forward rate alone, in the high-pressure limit, so a small molecule at a reactor's pressure can be far slower, and a surface far faster. The rates aren't checked against measurements, and an error of 10 kJ/mol changes one 8-fold at 300 °C. The methods share their entropies, whose error can be tenfold too, and isn't in the spread.", "200 °C": {"log10_of_the_rate_per_s": {"ωB97M-V": -38.1, "PBE0-D3(BJ)": -37.4, "r²SCAN-D4": -38.0, "ωB97M(2)": -37.7, "CCSD(T)": -37.3}, "spread_across_methods_in_powers_of_ten": 0.8, "in_ωB97M-V": {"set_by": "the products' parting", "ΔH_kJ_per_mol": 496, "log10_of_the_prefactor_of_exp(−ΔH/RT)_per_s": 16.7}}, "300 °C": {"log10_of_the_rate_per_s": {"ωB97M-V": -28.5, "PBE0-D3(BJ)": -28.0, "r²SCAN-D4": -28.5, "ωB97M(2)": -28.2, "CCSD(T)": -27.9}, "spread_across_methods_in_powers_of_ten": 0.7, "in_ωB97M-V": {"set_by": "the products' parting", "ΔH_kJ_per_mol": 496, "log10_of_the_prefactor_of_exp(−ΔH/RT)_per_s": 16.6}}, "400 °C": {"log10_of_the_rate_per_s": {"ωB97M-V": -21.8, "PBE0-D3(BJ)": -21.4, "r²SCAN-D4": -21.8, "ωB97M(2)": -21.6, "CCSD(T)": -21.3}, "spread_across_methods_in_powers_of_ten": 0.6, "in_ωB97M-V": {"set_by": "the products' parting", "ΔH_kJ_per_mol": 496, "log10_of_the_prefactor_of_exp(−ΔH/RT)_per_s": 16.6}}}, "species": [{"species": "ZrCl2(NH2)2", "name": "diamidodichlorozirconium", "formula": "H4Cl2N2Zr", "spin": "singlet", "starts_relaxed": {"by the learned potential": 32, "by DFT, until clearly higher": 1}, "in_PBE0-D3(BJ)": {"bonds_to_the_centre": [{"ligand": "Cl", "count": 2, "distances_Å": {"Zr–Cl": 2.363}, "bond_order": 0.94, "relaxed_force_constant_N_per_m": 214, "ligand's_intrinsic_charge_e": -0.41}, {"ligand": "NH2", "count": 2, "distances_Å": {"Zr–N": 2.008}, "bond_order": 1.12, "relaxed_force_constant_N_per_m": 330, "ligand's_intrinsic_charge_e": -0.29}], "angles_degrees": {"Cl–Zr–Cl": [113], "Cl–Zr–N": [109, 110], "N–Zr–N": [105]}, "centre's_charge_e": {"intrinsic": 1.4, "Bader": 2.43}, "dipole_moment_D": 3.33, "highest_filled_level_eV": -7.86, "orbital_gap_eV": 6.44, "zero_point_energy_kJ_per_mol": 135.0, "entropy_at_298_K_J_per_mol_K": 396, "strongest_harmonic_infrared_bands_[cm⁻¹,km/mol]": [[467, 131], [492, 207], [650, 166], [665, 120], [1529, 97]], "atoms_Å": "Zr 0.000 0.000 0.000; Cl -1.461 1.652 -0.849; Cl -0.142 -0.248 2.346; N -0.436 -1.758 -0.867; H 0.182 -2.312 -1.443; H -1.326 -2.233 -0.787; N 1.885 0.397 -0.548; H 2.715 0.169 -0.016; H 2.151 0.959 -1.346"}}, {"species": "ZrCl(NH2)2", "name": "diamidochlorozirconium", "formula": "H4ClN2Zr", "spin": "doublet", "⟨S²⟩_in_ωB97M-V": 0.752, "starts_relaxed": {"by the learned potential": 32, "by DFT, until clearly higher": 5}, "in_PBE0-D3(BJ)": {"bonds_to_the_centre": [{"ligand": "Cl", "count": 1, "distances_Å": {"Zr–Cl": 2.369}, "bond_order": 0.94, "relaxed_force_constant_N_per_m": 205, "ligand's_intrinsic_charge_e": -0.43}, {"ligand": "NH2", "count": 2, "distances_Å": {"Zr–N": 2.018}, "bond_order": 1.13, "relaxed_force_constant_N_per_m": 313, "ligand's_intrinsic_charge_e": -0.32}], "angles_degrees": {"Cl–Zr–N": [122], "N–Zr–N": [116]}, "centre's_charge_e": {"intrinsic": 1.08, "Bader": 1.91}, "centre's_intrinsic_spin_population": 1.06, "dipole_moment_D": 3.22, "highest_filled_level_eV": -4.73, "orbital_gap_eV": 3.33, "zero_point_energy_kJ_per_mol": 130.1, "entropy_at_298_K_J_per_mol_K": 361, "strongest_harmonic_infrared_bands_[cm⁻¹,km/mol]": [[487, 196], [630, 94], [648, 174], [1537, 85], [3550, 93]], "atoms_Å": "Zr 0.000 0.000 0.000; Cl -0.529 -2.266 0.445; N 1.205 0.536 -1.527; H 1.659 -0.078 -2.191; H 1.460 1.487 -1.760; N -0.730 1.504 1.129; H -1.343 1.422 1.930; H -0.541 2.488 0.984"}}, {"species": "Cl", "name": "chlorine atom", "formula": "Cl", "smiles": "[Cl]", "spin": "doublet", "⟨S²⟩_in_ωB97M-V": 0.752}], "run_times": ["search over shapes, conformers and spins, with the learned potential OrbMol-v2, 2 runs (8 to 9 atoms): 43 to 51 s each on 4 vCPUs (AMD EPYC).", "PBE0-D3(BJ) relaxations and vibrations, in the DFT code, 3 runs (1 to 9 atoms): 5 to 790 s each on 4 vCPUs (AMD EPYC, Intel Xeon).", "single points in four functionals, with PBE0's charges and bond orders, in the DFT code, 3 runs (1 to 9 atoms): 7 to 136 s each on 4 vCPUs (AMD EPYC, Intel Xeon).", "PBE0 single points without and with spin–orbit coupling, in the DFT code, 3 runs (2 to 9 atoms): 3 to 61 s each on 4 vCPUs (AMD EPYC).", "CCSD(T) in a triple-zeta basis, and MP2 in a quadruple-zeta one, in the DFT code (9 atoms): 44 s on 16 vCPUs (AMD EPYC).", "CCSD(T) in a triple-zeta basis, and MP2 in a quadruple-zeta one, in the DFT code (8 atoms): 191 s on 8 vCPUs (AMD EPYC).", "CCSD(T) in a triple-zeta basis, and MP2 in a quadruple-zeta one, in the DFT code (1 atoms): 4 s on 4 vCPUs (AMD EPYC).", "PBE0-D3(BJ) single points of the two unrelaxed fragments, in the DFT code (8 atoms): 14 s on 4 vCPUs (AMD EPYC)."]}